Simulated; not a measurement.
{"layers_of": "CO", "formula": "CO", "series": "Only the coverage changes.", "face": "Mo(321)", "about": "Part of a network of reactions for the thermal atomic layer deposition of Mo on itself. The slab was cut from the crystal at rev-vdW-DF2's lattice (a = 3.149 Å), and is 8.2 Å thick, with its lowest 45% of atoms held. It has narrow (110) terraces, between close-packed steps. In rev-vdW-DF2's tests of this slab with Cl, CO and an adatom, a finer k-mesh than the energies' moved an energy of adsorption by up to 0.02 eV (0.9%), a wider cell (where the site was the same) by 0.010 eV (0.5%), and more held layers by 0.007 eV (0.4%), where the percentages are of those energies' mean size.", "method": "Plane-wave PAW DFT in our DFT code. rev-vdW-DF2 made the structures and vibrations, from starts that learned potentials proposed, and r²SCAN+rVV10, optB88-vdW and RPBE are single points on those structures. optB88-vdW is close kin to rev-vdW-DF2, so their agreement shows little. RPBE has no dispersion, so it binds large fragments too weakly, to the slab and to each other. A star marks what is adsorbed. Energies are electronic, with no zero-point energy unless they say so. PET-MAD ran with D3 dispersion. The slab is Mo66, with its lowest 30 atoms held, in a cell of 1.11 nm² by 25 Å, with a dipole correction. Its k-mesh is 2×2 shifted for structures and 3×3 for energies, which are extrapolated from a Gaussian smearing of 0.2 eV. Each energy had a search for lower electronic states. rev-vdW-DF2's also tested for a magnet, and the other methods have spin only where it found one. Each layer is the lowest that was found with every copy whole and touching the slab, and with no atom of the slab over about 1.8 Å from its site. It has to repeat with the cell, so an order that doesn't fit is missed. Copies may not come within bonding distance, of about 1.25 single bonds, except by metal, Si or B atoms, or as bare P. Nothing here tests a layer against breaking up, or against a compound of the film.", "known_errors": ["Against 9 binding energies of H, O and small molecules on Ru, Rh and Ir, derived from measurements, the mean absolute error was 0.33 eV (29% of the mean size) in rev-vdW-DF2, 0.49 (43%) in r²SCAN+rVV10, 0.33 (29%) in optB88-vdW and 0.29 (25%) in RPBE. In rev-vdW-DF2, all of them were too strong. RPBE's error is mostly that of NH₃ and two alkanes, which it binds too weakly or not at all. In rev-vdW-DF2, 7 differences between them of over 0.2 eV (0.61 on average) were 25% off, and 100% had the right sign. So rev-vdW-DF2 missed our pass mark (0.2 eV and 25%, with differences under 50% off and 85% right in sign). Trends between faces are barely tested. No measured case had a halogen, a precursor or a large ligand, or was on Mo or a compound.", "Against the 7 densest layers seen in vacuum on Ru and Rh, the mean absolute error was 0.10 of a layer (17% of the mean size) in rev-vdW-DF2, 0.14 (23%) in r²SCAN+rVV10, 0.10 (17%) in optB88-vdW and 0.08 (14%) in RPBE. Ours end where one more molecule binds by under 30 kT, partly at assumed temperatures, and Cl's and Br's were 56% and 31% too dense in rev-vdW-DF2, though slow sticking may limit the measured ones. Against 2 measured falls of binding with coverage on Ru, the mean absolute error was 0.18 eV (41% of the mean size) in rev-vdW-DF2, 0.15 (34%) in r²SCAN+rVV10, 0.18 (40%) in optB88-vdW and 0.07 (16%) in RPBE. So rev-vdW-DF2 met our pass mark (20% in the layers, and 0.2 eV and 50% in the falls). No measured case was of a large ligand, or on Mo or a compound.", "For 42 random fragments and faces, a search twice as long from another seed differed by 0.010 eV a copy on average over 216 counts (4% of their mean change with coverage), and 0.24 at worst, where no atom of the slab had moved by over 0.8 Å. Where one had, it was 0.037 eV a copy on average over 69 counts (11% of their mean change with coverage), and 0.23 at worst.", "In 54 random cases with no spin in the narrower cells, VASP's r²SCAN+rVV10 gave the changes in a copy's mean energy with coverage within 0.011 eV of this program's on average (2.4% of their mean size), and 0.05 eV at worst."], "search": "At each count the learned potential PET-MAD began 64 to 112 relaxations, of ordered and random arrangements and of changes to the lowest. Another learned potential also ranked the lowest, with short anneals. DFT relaxed up to 5 of each count, and a lower one may exist.", "reaction": "CO(g) → CO*", "how_to_read": "A further copy's energy is the mean for those added since the row before. Structures have z from the clean slab's highest atom. Only the last listed copy vibrates, with everything else still, and it needn't be a typical one.", "clean_face_in_rev-vdW-DF2": {"sides_Å": [[9.96, 0.0], [-1.99, 11.18]], "repeats_of_its_smallest_cell": 6, "work_function_eV": 4.45}, "layers": [{"copies": 1, "per_nm²": 0.9, "in_rev-vdW-DF2": {"copies_by_their_bonds": {"C to 4 Mo; O to 1 Mo": 1}, "bonds_to_the_slab_Å": {"C–Mo": "2.06 to 2.41", "O–Mo": "2.12"}, "mean_bader_charge_e": -1.12, "work_function_eV": 4.61, "largest_move_of_a_slab_atom_Å": 0.19, "the_last_copy's_wavenumbers_cm-1": "97 212 277 357 386 1219", "structure_Å": "C 1.39 7.44 0.33; O 0.77 6.97 1.36"}}, {"copies": 6, "per_nm²": 5.4, "mean_of_all_copies_eV": {"rev-vdW-DF2": -2.19, "r²SCAN+rVV10": -2.4, "optB88-vdW": -2.09, "RPBE": -1.56}, "in_rev-vdW-DF2": {"copies_by_their_bonds": {"C to 4 Mo; O to 1 Mo": 3, "C to 3 Mo; O to 2 Mo": 3}, "bonds_to_the_slab_Å": {"C–Mo": "1.95 to 2.30", "O–Mo": "2.06 to 2.33"}, "to_the_nearest_other_copy_Å": "3.01", "mean_bader_charge_e": -1.11, "work_function_eV": 5.45, "largest_move_of_a_slab_atom_Å": 0.44, "the_last_copy_is_bonded": "C to 4 Mo; O to 1 Mo", "the_last_copy's_wavenumbers_cm-1": "165 288 336 354 456 1192", "structure_Å": "C 7.30 11.14 0.20; O 7.00 10.72 1.39; C -0.19 3.50 1.04; O 0.64 4.05 1.86; C 5.79 7.23 1.04; O 6.61 7.78 1.86; C 1.33 7.42 0.20; O 1.03 7.00 1.39; C 1.81 10.95 1.04; O 2.63 11.50 1.85; C 5.31 3.69 0.20; O 5.01 3.27 1.39"}}, {"copies": 8, "per_nm²": 7.2, "mean_of_all_copies_eV": {"rev-vdW-DF2": -2.05, "r²SCAN+rVV10": -2.24, "RPBE": -1.42}, "in_rev-vdW-DF2": {"copies_by_their_bonds": {"C to 4 Mo; O to 1 Mo": 4, "C to 3 Mo; O to 2 Mo": 2, "C to 2 Mo; O to 1 Mo": 1, "C to 2 Mo": 1}, "bonds_to_the_slab_Å": {"C–Mo": "1.94 to 2.66", "O–Mo": "2.05 to 2.37"}, "to_the_nearest_other_copy_Å": "2.79 to 3.10", "mean_bader_charge_e": -0.92, "work_function_eV": 5.71, "largest_move_of_a_slab_atom_Å": 0.42, "the_last_copy_is_bonded": "C to 4 Mo; O to 1 Mo", "the_last_copy's_wavenumbers_cm-1": "163 287 327 351 413 1370"}}, {"per_nm²": 9.0, "mean_of_all_copies_eV": {"r²SCAN+rVV10": -2.14, "optB88-vdW": -1.88, "RPBE": -1.33}, "in_rev-vdW-DF2": {"copies_by_their_bonds": {"C to 4 Mo; O to 1 Mo": 3, "C to 3 Mo; O to 2 Mo": 2, "C to 1 Mo": 2, "C to 2 Mo; O to 1 Mo": 1, "C to 3 Mo": 1, "C to 3 Mo; O to 1 Mo": 1}, "bonds_to_the_slab_Å": {"C–Mo": "1.95 to 2.67", "O–Mo": "2.05 to 2.34"}, "to_the_nearest_other_copy_Å": "2.78 to 3.33", "mean_bader_charge_e": -0.8, "work_function_eV": 5.98, "largest_move_of_a_slab_atom_Å": 0.42, "the_last_copy_is_bonded": "C to 3 Mo; O to 1 Mo", "the_last_copy's_wavenumbers_cm-1": "156 325 362 387 437 1397"}}, {"copies": 12, "per_nm²": 10.8, "mean_of_all_copies_eV": {"rev-vdW-DF2": -1.86, "r²SCAN+rVV10": -2.02, "optB88-vdW": -1.78, "RPBE": -1.22}, "in_rev-vdW-DF2": {"copies_by_their_bonds": {"C to 4 Mo; O to 1 Mo": 5, "C to 1 Mo": 3, "C to 3 Mo; O to 2 Mo": 2, "C to 2 Mo": 2}, "bonds_to_the_slab_Å": {"C–Mo": "1.96 to 2.60", "O–Mo": "2.10 to 2.34"}, "to_the_nearest_other_copy_Å": "2.37 to 2.98", "mean_bader_charge_e": -0.7, "work_function_eV": 6.22, "largest_move_of_a_slab_atom_Å": 0.41, "the_last_copy_is_bonded": "C to 1 Mo", "the_last_copy's_wavenumbers_cm-1": "82 118 362 380 433 1926"}}, {"copies": 16, "per_nm²": 14.4, "mean_of_all_copies_eV": {"rev-vdW-DF2": -1.66, "r²SCAN+rVV10": -1.8, "optB88-vdW": -1.6, "RPBE": -1.02}, "in_rev-vdW-DF2": {"copies_by_their_bonds": {"C to 1 Mo": 8, "C to 4 Mo; O to 1 Mo": 6, "C to 2 Mo": 1, "C to 3 Mo": 1}, "bonds_to_the_slab_Å": {"C–Mo": "2.02 to 2.68", "O–Mo": "2.08 to 2.23"}, "to_the_nearest_other_copy_Å": "2.33 to 2.83", "mean_bader_charge_e": -0.54, "work_function_eV": 6.52, "largest_move_of_a_slab_atom_Å": 0.43, "the_last_copy_is_bonded": "C to 1 Mo", "the_last_copy's_wavenumbers_cm-1": "84 123 348 388 471 2016"}}, {"copies": 18, "per_nm²": 16.2, "mean_of_all_copies_eV": {"rev-vdW-DF2": -1.56, "r²SCAN+rVV10": -1.69, "optB88-vdW": -1.49, "RPBE": -0.87}, "in_rev-vdW-DF2": {"copies_by_their_bonds": {"C to 2 Mo": 6, "C to 4 Mo; O to 1 Mo": 6, "C to 1 Mo": 6}, "bonds_to_the_slab_Å": {"C–Mo": "2.03 to 2.59", "O–Mo": "2.09"}, "to_the_nearest_other_copy_Å": "2.42 to 2.55", "mean_bader_charge_e": -0.53, "work_function_eV": 6.49, "largest_move_of_a_slab_atom_Å": 0.45, "the_last_copy_is_bonded": "C to 2 Mo", "the_last_copy's_wavenumbers_cm-1": "112 212 362 434 482 1952"}}, {"copies": 19, "per_nm²": 17.1, "mean_of_all_copies_eV": {"rev-vdW-DF2": -1.46, "r²SCAN+rVV10": -1.58, "optB88-vdW": -1.41, "RPBE": -0.79}, "in_rev-vdW-DF2": {"copies_by_their_bonds": {"C to 1 Mo": 9, "C to 4 Mo; O to 1 Mo": 6, "C to 2 Mo": 3, "C to 5 Mo; O to 3 Mo": 1}, "bonds_to_the_slab_Å": {"C–Mo": "2.00 to 2.69", "O–Mo": "2.06 to 2.19"}, "to_the_nearest_other_copy_Å": "2.39 to 2.76", "copies_under_a_slab_atom": 1, "mean_bader_charge_e": -0.57, "work_function_eV": 6.2, "largest_move_of_a_slab_atom_Å": 1.73, "the_last_copy_is_bonded": "C to 1 Mo", "the_last_copy's_wavenumbers_cm-1": "90 117 349 428 452 2020"}}, {"copies": 21, "per_nm²": 18.9, "mean_of_all_copies_eV": {"rev-vdW-DF2": -1.12, "r²SCAN+rVV10": -1.24, "optB88-vdW": -1.07, "RPBE": -0.43}, "in_rev-vdW-DF2": {"copies_by_their_bonds": {"C to 1 Mo": 11, "C to 4 Mo; O to 1 Mo": 5, "C to 2 Mo": 3, "C to 3 Mo; O to 1 Mo": 1, "C to 3 Mo": 1}, "bonds_to_the_slab_Å": {"C–Mo": "1.98 to 2.66", "O–Mo": "2.05 to 2.09"}, "to_the_nearest_other_copy_Å": "2.20 to 2.46", "mean_bader_charge_e": -0.48, "work_function_eV": 6.37, "largest_move_of_a_slab_atom_Å": 1.29, "the_last_copy_is_bonded": "C to 1 Mo", "the_last_copy's_wavenumbers_cm-1": "199 204 336 431 501 2002"}}, {"copies": 22, "per_nm²": 19.8, "mean_of_all_copies_eV": {"rev-vdW-DF2": -1.01, "r²SCAN+rVV10": -1.12, "optB88-vdW": -0.97, "RPBE": -0.33}, "in_rev-vdW-DF2": {"copies_by_their_bonds": {"C to 1 Mo": 8, "C to 2 Mo": 5, "C to 3 Mo": 3, "C to 4 Mo; O to 2 Mo": 2, "C to 4 Mo; O to 3 Mo": 1, "C to 3 Mo; O to 3 Mo": 1, "C to 4 Mo; O to 1 Mo": 1, "C to 4 Mo": 1}, "bonds_to_the_slab_Å": {"C–Mo": "1.98 to 2.70", "O–Mo": "2.07 to 2.41"}, "to_the_nearest_other_copy_Å": "2.22 to 2.55", "mean_bader_charge_e": -0.5, "work_function_eV": 6.21, "largest_move_of_a_slab_atom_Å": 1.5, "the_last_copy_is_bonded": "C to 1 Mo", "the_last_copy's_wavenumbers_cm-1": "127 169 332 468 497 2013"}}], "denser_layers": "The search stopped once further copies bound over 3.5 eV more weakly than a lone one on PET-MAD. Beyond 19 in the cell further copies are unbound against CO(g) in every method, so those rows are forced packings. A real layer may saturate well before that, or take up more by rebuilding the face further.", "lower_structures": ["In rev-vdW-DF2, with 21 in the cell, a start in which one of the slab's atoms left its site ended 1.30 eV a cell lower, so that layer is at best metastable.", "In rev-vdW-DF2, with 22 in the cell, a start in which one of the slab's atoms left its site ended 3.98 eV a cell lower, so that layer is at best metastable."], "whether_the_methods_agree_on_further_copies": {"margin_eV": 0.05, "on_each_member's_sign": {"agree": 6, "disagree": 1}, "on_each_pair's_order": {"agree": 19, "disagree": 0, "too_close_to_tell": 2}}, "doubts": ["Some of these results are doubtful; see the notes after them."], "notes_on_the_results": {"doubts": ["With 19, 21, 22 in the cell, atoms of the slab move by up to 1.7 Å, which the listed structures don't show. So those energies include a lifting of atoms or a rebuilding of the face, which wasn't searched for itself. They can lie several eV a cell above the lowest, so no further copy's energy is listed between such a row and the next."]}, "run_times": ["a search for a fragment's layers with the learned potential PET-MAD (110 atoms): 4,876 s on 16 vCPUs (AMD EPYC).", "anneals by molecular dynamics, and relaxations with a learned potential, and not DFT, 10 runs (68 to 110 atoms): 32 to 128 s each on one shared H100.", "relaxations with a learned potential, and not DFT, 10 runs (68 to 110 atoms): 1 to 3 s each on one shared H100.", "rev-vdW-DF2 relaxation of a slab in our DFT code, 41 runs (66 to 110 atoms): 29 to 992 s each on 16 vCPUs (AMD EPYC, Intel Xeon).", "rev-vdW-DF2 single point on a slab in our DFT code, with a search for lower electronic states, 12 runs (66 to 110 atoms): 16 to 638 s each on 16 vCPUs (AMD EPYC).", "r²SCAN+rVV10 single point on a slab in our DFT code, with a search for lower electronic states, 11 runs (66 to 110 atoms): 117 to 322 s each on 16 vCPUs (AMD EPYC, Intel Xeon).", "optB88-vdW single point on a slab in our DFT code, with a search for lower electronic states, 11 runs (66 to 110 atoms): 36 to 103 s each on 16 vCPUs (AMD EPYC).", "RPBE single point on a slab in our DFT code, with a search for lower electronic states, 11 runs (66 to 110 atoms): 34 to 92 s each on 16 vCPUs (AMD EPYC).", "rev-vdW-DF2 force constants of an adsorbate by finite differences in our DFT code, 10 runs (68 to 110 atoms): 242 to 396 s each on 16 vCPUs (AMD EPYC)."]}